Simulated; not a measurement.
{"property": "segregation of a dopant, solute or vacancy to a planar fault", "host": "Pt", "host_structure": "fcc", "fault": "intrinsic stacking fault on (1 1 1)", "guest": "Sn on a site of Pt", "series": ["Guests on sites of Pt at the intrinsic stacking fault on (1 1 1) in fcc Pt"], "definition": "A segregation energy is that of the cell with the guest at a site, less that with it at the reference, 12.6 Å from the fault's middle. A negative one means that the fault binds the guest.", "method": "r²SCAN, with plane waves and PAW, in a fixed periodic cell of 132 sites, in which the faults lie 25 Å apart and the guest 9.7 Å from its images. The learned potential PET-MAD, which knows no charge, relaxed 15 starts, with the guest or its neighbours pushed off each site. r²SCAN relaxed every atom, from each ideal site, keeping each start's symmetry. The plane waves faded out smoothly about a cutoff of 570 eV, with Gaussian smearing of 0.2 eV, and energies are taken to zero width. It was relaxed on 4×4×1 k-points, and its energy is on 7×7×2. The DFT code's search for lower electronic states ran on each final structure, on the coarser mesh, and included magnetic ones. PBEsol and RPBE repeated the main sites as single points on r²SCAN's structures, at 330 and 330 eV. The structures were scaled by 0.994 for PBEsol and 1.013 for RPBE, which brings the pure host to that functional's own volume. There is no spin–orbit coupling, and no vibration or temperature. Neighbours are listed out to 3.40 Å, or to 1.22 times the nearest one's distance if that is more.", "known_errors": "No segregation energy has been checked directly. The changes that they imply in an intrinsic fault's energy missed their check against four measured alloys of Cu and Ag, with 5 to 10% of solute: all fell, as measured, but the median error was 75% (8 mJ/m²), and the three of Cu fell too far. Wider or longer cells, or denser k-meshes, moved the energies of ten substitutional solutes in nonmagnetic elemental metals by 0.005 eV (5%) on average, and at most by 0.02. Larger cells weren't tried in compounds. A search with three times the starts and no symmetry changed one of 13 cases drawn at random, none of them an interstitial, by over 0.01 eV. That was Ni in TiN, by 0.06, which can leave its site in several directions. A metal's expansion is an estimate, corrected by the finer mesh's stress and a guessed stiffness, and can differ by 0.05 Å from its relaxed structure's.", "segregation_energy_on_the_site_nearest_the_fault's_middle_eV": {"r2SCAN": -0.137, "PBEsol": -0.153, "RPBE": -0.136}, "agreement": "The methods agree on the sign. They span 0.017, or 12% of their mean size.", "sites": [{"height_ang": -1.17, "segregation_energy_eV": {"r2SCAN": -0.137, "PBEsol": -0.153, "RPBE": -0.136}, "r2SCAN": {"without_the_guest": {"stacking": "hexagonal", "neighbours_ang": "6 Pt at 2.787, 3 Pt at 2.806, 3 Pt at 2.832", "bader_charge_e": -0.01}, "neighbours_ang": "6 Pt at 2.797, 3 Pt at 2.817, 3 Pt at 2.834", "move_off_the_site_ang": 0.04, "bader_charge_e": 1.28, "segregation_on_the_coarser_mesh_eV": -0.107}}, {"height_ang": -3.46, "segregation_energy_eV": {"r2SCAN": -0.084, "PBEsol": -0.086, "RPBE": -0.077}, "r2SCAN": {"without_the_guest": {"stacking": "cubic", "neighbours_ang": "3 Pt at 2.781, 6 Pt at 2.787, 3 Pt at 2.806", "bader_charge_e": 0.01}, "neighbours_ang": "9 Pt at 2.793, 3 Pt at 2.822", "move_off_the_site_ang": 0.06, "bader_charge_e": 1.31, "segregation_on_the_coarser_mesh_eV": -0.077}}, {"height_ang": -5.73, "segregation_energy_eV": {"r2SCAN": 0.002}, "r2SCAN": {"without_the_guest": {"stacking": "cubic", "neighbours_ang": "6 Pt at 2.783, 6 Pt at 2.787", "bader_charge_e": 0.0}, "neighbours_ang": "9 Pt at 2.790, 3 Pt at 2.795", "move_off_the_site_ang": 0.0, "bader_charge_e": 1.32, "segregation_on_the_coarser_mesh_eV": -0.019}}, {"height_ang": -10.28, "segregation_energy_eV": {"r2SCAN": 0.005}, "r2SCAN": {"without_the_guest": {"stacking": "cubic", "neighbours_ang": "12 Pt at 2.787", "bader_charge_e": 0.0}, "neighbours_ang": "12 Pt at 2.794", "move_off_the_site_ang": 0.0, "bader_charge_e": 1.31, "segregation_on_the_coarser_mesh_eV": -0.001}}, {"height_ang": -12.56, "role": "the reference", "stands_at_eV": 0.0, "r2SCAN": {"without_the_guest": {"stacking": "cubic", "neighbours_ang": "12 Pt at 2.787", "bader_charge_e": 0.0}, "neighbours_ang": "6 Pt at 2.791, 6 Pt at 2.796", "move_off_the_site_ang": 0.0, "bader_charge_e": 1.31}}], "change_in_the_fault's_energy_for_each_percent_of_those_sites_mJ_per_m2": {"about": "It's an estimate for dilute guests spread at random, with no segregation. One part sums the energies on the 6 atomic planes of Pt nearest the fault, and is uncertain by about 0.7, from the reference alone. The other is from the fault's own stress, as each per cent changes the lattice by +0.08%, taken as alike along all axes.", "r2SCAN": -7.2, "its_parts": {"from_the_sites": -10.4, "from_the_lattice": 3.3}}, "relaxation_volume_at_the_reference_from_the_cell's_pressure_r2SCAN_ang3": 3.7, "clean_fault_r2SCAN": {"energy_mJ_per_m2": 336, "expansion_along_the_normal_ang": 0.08, "volume_for_each_site_ang3": 15.36}, "perfect_crystal_r2SCAN": {"space_group": "Fm-3m (225)", "unstrained_cell_to_which_the_indices_refer": {"a_ang": 3.942, "b_ang": 3.942, "c_ang": 3.942, "alpha": 90.0, "beta": 90.0, "gamma": 90.0}, "bulk_modulus_at_fixed_shape_and_sites_GPa": 271}, "structures_r2SCAN": {"about": "The atoms are those nearest the guest, in Å from it, with z along the fault's normal.", "cell_ang": [[8.361, -4.827, 0.0], [0.0, 9.655, 0.0], [0.0, 0.0, 25.116]], "at_a_height_of_-1.17_ang": ["Sn 0.000 0.000 0.000", "Pt 1.391 2.426 -0.044", "Pt 2.796 -0.008 -0.044", "Pt -1.405 -2.418 -0.044", "Pt 1.405 -2.418 -0.044", "Pt -2.796 -0.008 -0.044", "Pt -1.391 2.426 -0.044", "Pt 1.419 0.819 2.292", "Pt 0.000 -1.638 2.292", "Pt -1.419 0.819 2.292", "Pt 1.394 0.805 -2.332", "Pt 0.000 -1.610 -2.332", "Pt -1.394 0.805 -2.332", "Pt -2.785 -1.608 2.291", "Pt 2.785 -1.608 2.291", "Pt 0.000 3.215 2.291", "Pt -2.799 -1.616 -2.350", "Pt 2.799 -1.616 -2.350", "Pt 0.000 3.232 -2.350", "Pt 0.000 0.000 4.584", "Pt 4.171 2.408 -0.051", "Pt 0.000 -4.817 -0.051", "Pt -4.171 2.408 -0.051", "Pt 1.394 -4.034 2.288", "Pt -2.797 3.225 2.288", "Pt 2.780 3.216 -2.353", "Pt 4.176 0.800 -2.353", "Pt -1.395 -4.016 -2.353", "Pt 1.395 -4.016 -2.353", "Pt -4.176 0.800 -2.353"], "at_the_reference": ["Sn 0.000 0.000 0.000", "Pt 1.396 2.417 0.000", "Pt 2.791 0.000 0.000", "Pt -1.396 -2.417 0.000", "Pt 1.396 -2.417 0.000", "Pt -2.791 0.000 0.000", "Pt -1.396 2.417 0.000", "Pt 1.397 0.807 -2.284", "Pt -1.397 -0.807 2.284", "Pt 1.397 -0.807 2.284", "Pt 0.000 -1.613 -2.284", "Pt 0.000 1.613 2.284", "Pt -1.397 0.807 -2.284", "Pt 2.799 1.616 2.284", "Pt -2.799 -1.616 -2.284", "Pt 0.000 -3.232 2.284", "Pt 2.799 -1.616 -2.284", "Pt -2.799 1.616 2.284", "Pt 0.000 3.232 -2.284", "Pt -4.177 -0.799 2.281", "Pt 2.780 3.218 -2.281", "Pt -2.780 -3.218 2.281", "Pt 4.177 0.799 -2.281", "Pt -1.397 -4.017 -2.281", "Pt 2.780 -3.218 2.281", "Pt 1.397 -4.017 -2.281", "Pt 4.177 -0.799 2.281", "Pt -4.177 0.799 -2.281", "Pt -1.397 4.017 2.281", "Pt -2.780 3.218 -2.281"]}, "run_times": ["r²SCAN relaxation of the perfect crystal, in the DFT code (1 atoms): 16 s on 8 vCPUs (AMD EPYC).", "r²SCAN relaxation of a fault, with single points of it and of the perfect crystal, in the DFT code (11 atoms): 445 s on 16 vCPUs (AMD EPYC).", "a search of a guest's sites and forms on the learned potential PET-MAD (132 atoms): 49 s on 16 vCPUs (AMD EPYC).", "r²SCAN runs of the wide cell without a guest, in the DFT code, 2 runs (132 atoms): 90 to 540 s each on 16 vCPUs (AMD EPYC).", "r²SCAN relaxation and single point of a guest at one site, in the DFT code, 5 runs (132 atoms): 1,347 to 2,578 s each on 16 vCPUs (AMD EPYC).", "PBEsol search for the perfect crystal's volume, in the DFT code (1 atoms): 5 s on 8 vCPUs (AMD EPYC).", "PBEsol single points on r²SCAN's structures, in the DFT code, 3 runs (132 atoms): 328 to 738 s each on 16 vCPUs (AMD EPYC).", "RPBE search for the perfect crystal's volume, in the DFT code (1 atoms): 5 s on 8 vCPUs (AMD EPYC).", "RPBE single points on r²SCAN's structures, in the DFT code, 3 runs (132 atoms): 291 to 955 s each on 16 vCPUs (AMD EPYC)."]}